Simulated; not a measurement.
{"formula": "Cs2MgSn3Se8", "space_group": "P2_12_12_1", "property": "the gap, split-off energies, and Rashba and valley splittings of an insulator", "method": {"name": "a study of the band edges with spin–orbit coupling, starting from the crystal as relaxed in r²SCAN+rVV10", "program": "dft", "settings": {"functional": "r2SCAN"}, "run_in": "r²SCAN with spin–orbit coupling", "as_run": ["The DFT code calculated the crystal again in r²SCAN with spin–orbit coupling, self-consistently and with no atom moved."], "in_general": "The DFT code finds the band edges self-consistently with spin–orbit coupling, on the ground state's structure. A Rashba or other linear coefficient is half the slope at which the spins' branches part, from where time reversal joins them. In r²SCAN, split-off energies lie typically 5% under the measurements in Carrier and Wei (arXiv:cond-mat/0403409). One giant Rashba splitting matches Sakano's photoemission (arXiv:1205.3005). The gaps are too narrow. The DFT code gives the levels and spins. Our own scripts take their differences and slopes, and take the crystal field out of a split-off energy by Hopfield's model."}, "notes": ["The DFT code calculated the crystal again in r²SCAN with spin–orbit coupling, self-consistently and with no atom moved."], "values": {"band_gap_with_spin–orbit_coupling_in_r²SCAN_in_eV": 1.61, "split-off_energy_of_the_valence_edge_in_r²SCAN_in_eV": null, "spin_splitting_at_the_valence_edge_in_r²SCAN_in_meV": 13, "linear_coefficient_of_the_valence_edge's_spin_splitting_in_r²SCAN_in_eV_Å": 0.12, "share_of_Rashba's_pattern_in_the_valence_edge's_spins_in_r²SCAN_in_%": 0, "share_of_the_valence_edge's_spins_on_one_axis_in_r²SCAN_in_%": 99, "overall_share_of_the_valence_edge's_spins_on_one_axis_in_r²SCAN_in_%": 97, "split-off_energy_of_the_conduction_edge_in_r²SCAN_in_eV": null, "spin_splitting_at_the_conduction_edge_in_r²SCAN_in_meV": 0, "linear_coefficient_of_the_conduction_edge's_spin_splitting_in_r²SCAN_in_eV_Å": 0.01, "share_of_Rashba's_pattern_in_the_conduction_edge's_spins_in_r²SCAN_in_%": 0, "share_of_the_conduction_edge's_spins_on_one_axis_in_r²SCAN_in_%": null, "overall_share_of_the_conduction_edge's_spins_on_one_axis_in_r²SCAN_in_%": null, "valley_splitting_of_the_valence_edge_in_r²SCAN_in_meV": 0}, "structure": {"cell": {"a": 7.93, "b": 12.675, "c": 18.502}, "sites": [["Cs", "4a", 0.2426, 0.1835, 0.1545], ["Cs", "4a", 0.2483, 0.8753, 0.0524], ["Mg", "4a", 0.0171, 0.998, 0.3459], ["Sn", "4a", 0.0043, 0.4822, 0.6525], ["Sn", "4a", 0.232, 0.4289, 0.9848], ["Sn", "4a", 0.2392, 0.4443, 0.3209], ["Se", "4a", 0.0104, 0.1166, 0.9529], ["Se", "4a", 0.0144, 0.1114, 0.739], ["Se", "4a", 0.0268, 0.8791, 0.2329], ["Se", "4a", 0.035, 0.8737, 0.4564], ["Se", "4a", 0.2338, 0.6254, 0.1571], ["Se", "4a", 0.2379, 0.6258, 0.9519], ["Se", "4a", 0.2466, 0.8637, 0.85], ["Se", "4a", 0.2483, 0.6416, 0.3548]], "relaxed_in": "r²SCAN+rVV10", "starting_structure": "a measured one from the Crystallography Open Database"}, "notes_on_the_results": {"notes": ["Band gap with the coupling: 1.61 eV, indirect, from a point near k = (0.08, 0, 0) to Γ, against 1.68 eV without it. At the conduction edge's k-point the direct gap is only 3.0 meV wider. Here k is in the reciprocal axes of the conventional cell.", "Without the coupling, neither edge is a threefold level that lies clear of the other bands, so no split-off energy is given.", "Spins at the valence edge: the band's two branches lie 13 meV apart. The edge lies 0.066 Å⁻¹ from Γ, where time reversal makes them meet, and 3.0 meV higher than the band there. Near Γ they part by 2αk, with a linear coefficient α of 0.12 eV Å along [1 0 0] and next to nothing across it. The spins keep mostly to one axis, along [1 0 0]. Their component along it makes up 99% of their squared length, with each direction of k weighted by its splitting squared. Rashba's pattern makes up 0% of the spins' squared length, with the same weights.", "Spins at the conduction edge: the band's two branches lie within 1 meV of each other. Near Γ they have no splitting that is linear in k, or one with a coefficient under 0.05 eV Å. The fit gives about 0.014, which is too small for this tool to resolve."]}, "run_times": {"this_calculation": ["r²SCAN single point, 2 runs (56 atoms): 32 s (6 k-points) and 78 s (24 k-points) on 16 vCPUs (Intel Xeon).", "r²SCAN single point with band energies, 3 runs (56 atoms, 6 k-points): from 40 s (bands at 8 k-points) to 4.3 min (bands at 27 k-points) on 16 vCPUs (AMD EPYC), summing to 6.8 min.", "r²SCAN+SOC single point with band energies (56 atoms, 6 k-points, with a search for the band edges over many further k-points): 21 min on 16 vCPUs (AMD EPYC).", "Together these used 7.8 vCPU-hours."]}}